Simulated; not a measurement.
{"formula": "Ba2CaCu4O8", "space_group": "Cmmm", "property": "band gap", "method": {"name": "HSE06, without phonons or spin–orbit coupling", "program": "dft", "known_error": "In our tests HSE06 left no gap in two magnets that are measured to have one of about 1 eV or more."}, "notes": ["The calculation keeps the crystal's symmetry, so it could miss a gap that needs orbitals or charges to order, or atoms to pair.", "The remaining notes are on the crystal's structure and ground state.", "Without a U, r²SCAN can turn an insulating oxide or halide with moments into a metal.", "r²SCAN can give a metal moments that are too large, or that the real one lacks, and can choose the wrong order."], "caution": "Some of these results are doubtful; see the notes after them.", "structure": {"cell": {"a": 3.805, "b": 27.518, "c": 3.835}, "sites": [["Ba", "4i", 0, 0.1325, 0], ["Ca", "2a", 0, 0, 0], ["Cu", "4j", 0, 0.2874, 0.5], ["Cu", "4j", 0, 0.4386, 0.5], ["O", "4i", 0, 0.4439, 0], ["O", "4j", 0, 0.0554, 0.5], ["O", "4j", 0, 0.2195, 0.5], ["O", "4j", 0, 0.353, 0.5]], "relaxed_in": "r²SCAN", "starting_structure": "a calculated one, made by putting other elements into a structure from the Materials Project or the Crystallography Open Database and relaxing it with the learned potential PET-OMat"}, "values": {"band_gap_eV": 0.0, "sizes_of_the_largest_moments_within_atomic_spheres_μB": {"Cu": 0.56}}, "ground_state": {"method": "r²SCAN", "program": "dft", "energy_above_hull_meV_per_atom": 30, "band_gap_eV": 0.0, "magnetic_order": "antiferromagnetic", "kind_of_order_is_decided_in_this_method": false}, "notes_on_the_results": {"notes": ["HSE06's run for the gap ends with other moments than the ground state's: the moment on one Cu goes from 0.11 to 0.56 μB.", "The remaining notes are on the crystal's structure and ground state.", "The magnetic order is undecided, since the lowest states are too close to rank with confidence."]}, "run_times": {"this_property": ["HSE06 single point with band energies (15 atoms, 100 k-points, bands at 7 k-points, spin-polarised): 2.4 min on 16 vCPUs (AMD EPYC).", "PBEsol+U single point (15 atoms, 20 k-points, spin-polarised): 28 s on 4 vCPUs (AMD EPYC).", "HSE06 single point (15 atoms, 100 k-points, spin-polarised): 1.7 min on 16 vCPUs (AMD EPYC).", "Together these used 68 vCPU-minutes."]}}